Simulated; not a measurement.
{"formula": "Ca3SiO", "space_group": "Pm-3m", "property": "electronic permittivity and Born charges", "method": {"name": "HSE06 perturbation theory, with the ions held, on the structure from r²SCAN", "program": "dft", "known_error": "In our tests of HSE06 on 19 crystals without moments, the electronic permittivity was typically 2% from the measured one, and at worst 35% too low."}, "notes": ["The indices and the reflectance, at normal incidence, hold well below the gap and above the vibrations, and the polarisability is by Clausius and Mossotti's relation.", "Tensors have x along a and y in the plane of a and b, and a Born tensor is that of the atom at its site's listed position, with a row for each direction of the field.", "The structure's stability wasn't tested in HSE06."], "caution": "Some of these results are doubtful; see the notes after them.", "structure": {"cell": {"a": 4.696}, "sites": [["Ca", "3c", 0, 0.5, 0.5], ["Si", "1a", 0, 0, 0], ["O", "1b", 0.5, 0.5, 0.5]], "relaxed_in": "r²SCAN", "starting_structure": "a calculated one from the Open Quantum Materials Database"}, "values": {"electronic_permittivity": 12.6, "refractive_index": 3.55, "principal_refractive_indices": [3.547, 3.547, 3.547], "birefringence": 0.0, "reflectance_below_the_gap": 0.314, "electronic_polarisability_Å3_per_formula_unit": 19.6, "electronic_permittivity_tensor": [[12.6, 0, 0], [0, 12.6, 0], [0, 0, 12.6]], "born_charges_e": [{"site": "Ca", "mean": 2.35, "tensor": [[1.77, 0, 0], [0, 2.64, 0], [0, 0, 2.64]]}, {"site": "Si", "mean": -3.85}, {"site": "O", "mean": -3.19}]}, "ground_state": {"method": "r²SCAN", "program": "dft", "energy_above_hull_meV_per_atom": 0, "magnetic_order": "none"}, "notes_on_the_results": {"notes": ["Where the gap without exact exchange is narrow or closed, as it is here, HSE06's electronic permittivity can be far off.", "The remaining notes are on the crystal's structure and ground state.", "In r²SCAN, a gap as narrow as this crystal's is often half the real one, or less."]}, "run_times": {"this_property": ["HSE06 single point (5 atoms, 5×5×5 k-mesh): 7 s on 16 vCPUs (AMD EPYC).", "HSE06 DFPT permittivity and Born charges with their ground state (5 atoms, 5×5×5 k-mesh, 10×10×10 non-uniform k-mesh for the field's response in a reduced basis, 3×3×3 k-mesh for the exact exchange in that response): 2.9 min on 16 vCPUs (AMD EPYC).", "Together these used 47 vCPU-minutes."]}}